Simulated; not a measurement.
{"formula": "RbCrSnS4", "space_group": "Pm", "property": "Mössbauer parameters", "of": {"nucleus": "119Sn"}, "method": {"name": "r²SCAN+rVV10", "program": "dft", "known_error": "In our tests its isomer shifts missed 27 measured ones by 0.12 mm/s on average, and its splittings were typically a quarter off, and too large for tin(II)."}, "notes": ["The parameters are for atoms at rest. Velocities are for the γ ray of 23.87 keV. The splitting has the sign of eQVzz, for the excited level's tabulated quadrupole moment Q of −132 mb (Stone, IAEA, INDC(NDS)-0833, 2021).", "The hyperfine field rests on the calculated magnetic order, leaves out its orbital and dipolar parts, and isn't given as a value. At Sb in Pd₂MnSb it was 15% too large (Phys. Rev. C 13, OSTI 7362589).", "The isomer shift is against CaSnO₃ or SnO₂, from the density at the nucleus by a straight line that is fitted to the measured shifts of 27 sites. How well it ranks similar crystals hasn't been tested.", "Spin–orbit coupling is left out, which can move the gradients at and beside Sn. In our tests it moved some heavy elements' by next to nothing, and Bi's in Bi₂Se₃ by over half.", "The gradients are those of the magnetic state, whose order, uneven filling of the orbitals or slight distortion can give a site a gradient or an asymmetry that the structure's symmetry forbids.", "The remaining notes are on the crystal's structure and ground state.", "Without a U, the gap in r²SCAN+rVV10 of a compound with moments on an open d shell can be several times too narrow.", "r²SCAN+rVV10 can choose the wrong magnetic order, or give one to a crystal that really has none."], "values": {"sites": {"Sn": {"isomer_shift_mm_per_s": 1.16, "quadrupole_splitting_mm_per_s": 0.19, "Vzz_1e21_V_per_m2": -2.26, "asymmetry": 0.39, "Vzz_axis": "towards a neighbouring S", "contact_hyperfine_field_T": null}}}, "structure": {"cell": {"a": 6.194, "b": 3.654, "c": 8.118, "beta": 105.44}, "sites": [["Rb", "1a", 0, 0, 0], ["Cr", "1a", 0.1372, 0, 0.5061], ["Sn", "1b", 0.6375, 0.5, 0.5032], ["S", "1a", 0.521, 0, 0.6849], ["S", "1a", 0.754, 0, 0.3231], ["S", "1b", 0.0449, 0.5, 0.6749], ["S", "1b", 0.2303, 0.5, 0.3363]], "relaxed_in": "r²SCAN+rVV10", "starting_structure": "a calculated one, made by putting other elements into a structure from the Materials Project or the Crystallography Open Database and relaxing it with the learned potential PET-OMat"}, "ground_state": {"method": "r²SCAN+rVV10", "program": "dft", "energy_above_hull_meV_per_atom": 0, "magnetic_order": "antiferromagnetic"}, "notes_on_the_results": {"notes": ["At Sn the calculation gives a contact hyperfine field of size 0.6 T.", "By Löwdin's projections, Sn's valence shell holds 1.17 s and 1.98 p electrons, of which the p orbital along the axis of Vzz holds 0.67 electrons, and the two across it 0.66 each on average. These counts move charge from anions to cations, so they compare only between sites with like neighbours, and to about 0.03 electron. In our tests an imbalance of under 0.2 electron followed the gradient poorly. In a few test crystals an s electron was worth about +3.6 mm/s of shift, and a p electron −0.4."]}, "run_times": {"this_property": ["r²SCAN+rVV10 single point with electric field gradients (28 atoms, 60 k-points, spin-polarised): 69 s on 16 vCPUs (Intel Xeon).", "r²SCAN+rVV10 single point (28 atoms, 60 k-points, spin-polarised): 89 s on 16 vCPUs (Intel Xeon).", "Together these used 42 vCPU-minutes."]}}